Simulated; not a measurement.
{"formula": "Ba2Cu2ZrS5", "space_group": "C2/m", "property": "Bader charges", "method": {"name": "r²SCAN, with Bader's analysis of the density", "program": "our DFT code", "known_error": "In our tests on over 100 crystals, our DFT code's and VASP's mean charges of an element differed by 0.01 e in the median, and by about 0.3 e at most, in perchlorates, where our DFT code's match a calculation with all the electrons."}, "notes": ["Sites are numbered by element in the order of the structure's list, and are given only where an element's atoms differ by 0.05 e or more.", "A Bader charge is not an oxidation state: in a salt it's usually smaller, and in an alloy it also counts how the atoms share the space.", "Our own script averages the atoms' charges, and gives any maximum of the density on a bond between two like atoms of a non-metal or metalloid to those atoms.", "The remaining notes are on the crystal's structure and ground state.", "r²SCAN puts Cu's and Ag's filled d levels too high, so such a compound's gap is typically 0.6 to 1.1 eV too narrow, and can close."], "structure": {"cell": {"a": 13.687, "b": 3.954, "c": 9.175, "beta": 116}, "sites": [["Ba", "4i", 0.1784, 0, 0.701], ["Cu", "4i", 0.4496, 0, 0.7099], ["Zr", "2a", 0, 0, 0], ["S", "2d", 0, 0.5, 0.5], ["S", "4i", 0.1423, 0, 0.2995], ["S", "4i", 0.3906, 0, 0.0547]], "relaxed_in": "r²SCAN", "starting_structure": "a calculated one, made by putting other elements into a structure from the Materials Project or the Crystallography Open Database and relaxing it with the learned potential PET-OMat"}, "values": {"mean_charges_e": {"Ba": 1.48, "Cu": 0.48, "Zr": 2.15, "S": -1.21}, "charges_of_unlike_sites_e": {"S1": -1.23, "S2": -1.18, "S3": -1.24}, "mean_basin_volumes_Å3": {"Ba": 25.4, "Cu": 13.0, "Zr": 12.9, "S": 26.7}}, "ground_state": {"method": "r²SCAN", "program": "our DFT code", "energy_above_hull_meV_per_atom": 0, "magnetic_order": "none"}, "run_times": {"this_property": ["Our DFT code, r²SCAN single point with Bader charges (10 atoms, 200 k-points): 25 s on 4 vCPUs (AMD EPYC)."]}}